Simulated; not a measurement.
{"material": "amorphous P₀.₇Sn₀.₃O₂.₃₅ on InP", "family": "amorphous insulators on silicon, germanium and other cubic channels", "design": {"channel": "InP", "host": "P", "guest": "Sn", "share": 0.3, "nitrogen": 0}, "what": "one periodic stack of amorphous P₀.₇Sn₀.₃O₂.₃₅ and InP(001), with two interfaces", "formula": "In48Sn14O120P72", "method": "A stack is periodic, with two abrupt interfaces on InP(001), and has no native oxide, interlayer, hydrogen or fixed charge. Both of the channel's faces end in In. The insulator has just enough extra anions to take the electrons of the faces' cut bonds. The insulator was melted and quenched between the faces by the learned potential PET-MAD, with every mass set to 25 u, under restraints that keep the channel whole, its back bonds free of anions, the anions apart and the film unpolarised. Then r²SCAN relaxed it for up to about eight steps at one k-point, with the channel's inner planes held, and lined up the two sides by the potentials at their atoms. The insulator's edges are medians over 6 cells of the glass alone, which PET-MAD quenched and r²SCAN relaxed. They are from PBE0 with 1/ε∞ of exact exchange, in one snapshot of PET-MAD's zero-point and 300 K vibrations. The channel's edges are HSE06's at r²SCAN's lattice, with the valence edge raised as spin–orbit coupling raises r²SCAN's. The code is our DFT code, but for the channel's lattice and spin–orbit shift and the glass's ε∞, which are VASP's.", "check_against_measurements": {"summary": "This method failed its check, against internal photoemission from one group on 12 channels and photoemission from seven groups on silicon. Between channels, a change in the insulator's conduction edge over the channel's valence edge was 0.68 eV off (root mean square), where 0.5 was allowed and predicting no change gives 0.70. A change of insulator was 0.69 eV off for electrons, against 0.64, and 0.87 for holes, against 0.92. Without silica, both were about twice as far off as predicting no change. Against internal photoemission, the conduction edges of insulators other than silica lay 0.5 eV too low on silicon, on average, and 0.5 eV too high on germanium. Barriers for holes were 0.7 eV too high on average, and Al₂O₃'s and HfO₂'s on silicon 0.9 to 2.3 eV too high. Nine of the alloy channels weren't compared, SiGe among them. The channel's gap, which the barrier for electrons subtracts, is unchecked, as are the density, the permittivity and the bonds.", "properties": {}}, "caveats": ["The potential feels no long-range field, and it sets where the ions near the interface end up, and so the interface's dipole. Melting eight pairs again in r²SCAN moved their mean barriers by up to 0.7 eV, and the standard errors leave that out.", "A stack has a gap if r²SCAN gives it over 0.3 eV at its one k-point. The others are averaged in, and the mean is unsound if they are the majority.", "By our own rule, a cell is partly crystallised if its cations' strongest Bragg peak is over half a perfect crystal's. Glassy ones have 0.15 to 0.4 of it, and some lie between.", "The hybrid's gaps of these glasses can miss those of real films by about 2 eV either way. Silica's is 9.9 eV against a measured 8.9 (Afanas'ev and Stesmans, 2000)."], "this_stack": {"electron_barrier_ev": 1.231, "hole_barrier_ev": 4.092, "r2scan_gap_at_one_k_point_ev": 0.548}, "mean_of_all_stacks": {"electron_barrier_ev": null, "hole_barrier_ev": null, "percent_with_a_gap": 20.0}, "partly_crystallised": false, "strongest_bragg_peak_of_the_cations": 0.167, "mean_atom_of_the_channel_faces": {"bonds_to_insulator_anions": 2.938, "bonds_to_insulator_cations": 0.125, "bonds_along_the_face": 0.0, "share_with_under_four_bonds": 0.0}, "largest_force_left_ev_angstrom": 0.796, "quench_ps": 13.8, "structure_from_learned_potential": {"lattice_angstrom": [[11.81, 0.0, 0.0], [0.0, 11.81, 0.0], [0.0, 0.0, 40.049]], "sites_fractional": [["In", 0.0266, 0.0215, 0.3648], ["In", 0.2834, 0.2346, 0.3723], ["In", 0.0449, 0.5133, 0.3804], ["In", 0.2611, 0.7505, 0.3721], ["In", 0.4843, 0.9638, 0.3625], ["In", 0.7472, 0.2579, 0.3678], ["In", 0.5008, 0.5085, 0.363], ["In", 0.7617, 0.757, 0.3672], ["P", 0.1311, 0.3659, 0.3364], ["P", 0.3853, 0.1157, 0.328], ["P", 0.1315, 0.8687, 0.3325], ["P", 0.3716, 0.6313, 0.3274], ["P", 0.6296, 0.382, 0.3301], ["P", 0.8709, 0.1257, 0.3311], ["P", 0.6323, 0.8657, 0.3274], ["P", 0.8943, 0.6187, 0.3373], ["In", 0.0012, 0.2559, 0.2969], ["In", 0.2489, 0.9979, 0.2944], ["In", 0.0013, 0.7473, 0.2962], ["In", 0.2441, 0.4943, 0.2968], ["In", 0.5039, 0.2516, 0.2941], ["In", 0.7503, 0.0018, 0.2944], ["In", 0.4999, 0.7486, 0.2929], ["In", 0.7618, 0.509, 0.2962], ["P", 0.125, 0.125, 0.258], ["P", 0.375, 0.375, 0.258], ["P", 0.125, 0.625, 0.258], ["P", 0.375, 0.875, 0.258], ["P", 0.625, 0.125, 0.258], ["P", 0.875, 0.375, 0.258], ["P", 0.625, 0.625, 0.258], ["P", 0.875, 0.875, 0.258], ["In", 0.0, 0.0, 0.2212], ["In", 0.25, 0.25, 0.2212], ["In", 0.0, 0.5, 0.2212], ["In", 0.25, 0.75, 0.2212], ["In", 0.5, 0.0, 0.2212], ["In", 0.75, 0.25, 0.2212], ["In", 0.5, 0.5, 0.2212], ["In", 0.75, 0.75, 0.2212], ["P", 0.125, 0.375, 0.1843], ["P", 0.375, 0.125, 0.1843], ["P", 0.125, 0.875, 0.1843], ["P", 0.375, 0.625, 0.1843], ["P", 0.625, 0.375, 0.1843], ["P", 0.875, 0.125, 0.1843], ["P", 0.625, 0.875, 0.1843], ["P", 0.875, 0.625, 0.1843], ["In", 0.0, 0.25, 0.1474], ["In", 0.25, 0.0, 0.1474], ["In", 0.0, 0.75, 0.1474], ["In", 0.25, 0.5, 0.1474], ["In", 0.5, 0.25, 0.1474], ["In", 0.75, 0.0, 0.1474], ["In", 0.5, 0.75, 0.1474], ["In", 0.75, 0.5, 0.1474], ["P", 0.125, 0.125, 0.1106], ["P", 0.375, 0.375, 0.1106], ["P", 0.125, 0.625, 0.1106], ["P", 0.375, 0.875, 0.1106], ["P", 0.625, 0.125, 0.1106], ["P", 0.875, 0.375, 0.1106], ["P", 0.625, 0.625, 0.1106], ["P", 0.875, 0.875, 0.1106], ["In", 0.9978, 0.0011, 0.0725], ["In", 0.2494, 0.2535, 0.0732], ["In", 0.0056, 0.497, 0.0738], ["In", 0.2505, 0.7525, 0.074], ["In", 0.5008, 0.0009, 0.0712], ["In", 0.7514, 0.2481, 0.0715], ["In", 0.5024, 0.4972, 0.0742], ["In", 0.7509, 0.75, 0.0739], ["P", 0.1339, 0.3832, 0.036], ["P", 0.3817, 0.1406, 0.0359], ["P", 0.1421, 0.892, 0.0372], ["P", 0.3706, 0.6175, 0.0393], ["P", 0.6369, 0.3922, 0.0368], ["P", 0.88, 0.1266, 0.0345], ["P", 0.6273, 0.8686, 0.0363], ["P", 0.9033, 0.6474, 0.0418], ["In", 0.0019, 0.2764, 0.9964], ["In", 0.2206, 0.0581, 0.9997], ["In", 0.0448, 0.7543, 0.9976], ["In", 0.2566, 0.5119, 0.9931], ["In", 0.5108, 0.2721, 0.9985], ["In", 0.7688, 0.9817, 0.9989], ["In", 0.4756, 0.753, 0.0025], ["In", 0.7831, 0.5316, 0.0037], ["O", 0.7828, 0.764, 0.8082], ["O", 0.2291, 0.5965, 0.6354], ["O", 0.2871, 0.7763, 0.4772], ["O", 0.0258, 0.194, 0.3881], ["P", 0.9864, 0.527, 0.5111], ["P", 0.8758, 0.8572, 0.8169], ["O", 0.4578, 0.4258, 0.9214], ["O", 0.3215, 0.1304, 0.6223], ["P", 0.674, 0.1637, 0.8823], ["O", 0.6387, 0.8296, 0.4319], ["O", 0.6324, 0.6508, 0.3845], ["O", 0.9605, 0.8543, 0.7884], ["O", 0.0397, 0.5846, 0.9196], ["O", 0.0915, 0.5891, 0.9816], ["O", 0.5921, 0.9781, 0.6942], ["O", 0.0691, 0.5808, 0.5922], ["O", 0.1296, 0.8267, 0.8856], ["O", 0.5933, 0.038, 0.3975], ["O", 0.6732, 0.1748, 0.7891], ["O", 0.3706, 0.2199, 0.4939], ["O", 0.8739, 0.2069, 0.9536], ["O", 0.1676, 0.3465, 0.4821], ["Sn", 0.3977, 0.0621, 0.4848], ["P", 0.3786, 0.9437, 0.9518], ["P", 0.1145, 0.3326, 0.5813], ["O", 0.6551, 0.5307, 0.8837], ["Sn", 0.6498, 0.0184, 0.8167], ["O", 0.1198, 0.1785, 0.6674], ["P", 0.9686, 0.6711, 0.4517], ["O", 0.2687, 0.5493, 0.574], ["O", 0.5199, 0.1366, 0.644], ["P", 0.6564, 0.744, 0.8221], ["O", 0.6223, 0.0684, 0.9805], ["O", 0.8512, 0.6168, 0.8785], ["O", 0.8933, 0.574, 0.9636], ["O", 0.9884, 0.9952, 0.9281], ["Sn", 0.2105, 0.0683, 0.5872], ["O", 0.5517, 0.1138, 0.452], ["O", 0.1118, 0.5616, 0.515], ["O", 0.9394, 0.8823, 0.9807], ["O", 0.2096, 0.8892, 0.7415], ["O", 0.8498, 0.8977, 0.3852], ["O", 0.9395, 0.0563, 0.7346], ["P", 0.2616, 0.7415, 0.9413], ["O", 0.7862, 0.9476, 0.9477], ["Sn", 0.8788, 0.9512, 0.4305], ["O", 0.3936, 0.4155, 0.5109], ["O", 0.6033, 0.6449, 0.8082], ["O", 0.9561, 0.587, 0.424], ["O", 0.0895, 0.0284, 0.806], ["O", 0.5978, 0.8594, 0.823], ["O", 0.1012, 0.1517, 0.9752], ["O", 0.9137, 0.7967, 0.9235], ["P", 0.1428, 0.0013, 0.5034], ["O", 0.3225, 0.678, 0.969], ["O", 0.1553, 0.7964, 0.9545], ["P", 0.7979, 0.3102, 0.9553], ["O", 0.0665, 0.0007, 0.5321], ["O", 0.8135, 0.9728, 0.8178], ["O", 0.1242, 0.087, 0.4751], ["O", 0.1186, 0.0044, 0.6268], ["P", 0.547, 0.1497, 0.4135], ["O", 0.4819, 0.1847, 0.9524], ["O", 0.7124, 0.6931, 0.9208], ["O", 0.366, 0.0155, 0.7177], ["O", 0.8606, 0.5341, 0.6048], ["O", 0.7862, 0.9778, 0.4696], ["O", 0.1682, 0.0867, 0.7387], ["Sn", 0.4801, 0.1098, 0.692], ["P", 0.4102, 0.2148, 0.6366], ["O", 0.8034, 0.9578, 0.6932], ["O", 0.378, 0.3697, 0.4488], ["P", 0.9296, 0.9725, 0.7052], ["O", 0.9933, 0.3897, 0.5765], ["O", 0.5376, 0.7224, 0.9542], ["O", 0.692, 0.8471, 0.7372], ["O", 0.0316, 0.4062, 0.9561], ["P", 0.0106, 0.5331, 0.9533], ["P", 0.2114, 0.7348, 0.8713], ["O", 0.6294, 0.2452, 0.4062], ["O", 0.5181, 0.9564, 0.4984], ["O", 0.4174, 0.8235, 0.3899], ["Sn", 0.1881, 0.0537, 0.4279], ["O", 0.3038, 0.042, 0.8174], ["O", 0.1978, 0.8343, 0.4223], ["P", 0.938, 0.2309, 0.4133], ["P", 0.1947, 0.54, 0.6052], ["O", 0.2996, 0.2756, 0.9241], ["O", 0.7987, 0.3869, 0.9243], ["O", 0.9331, 0.6253, 0.487], ["O", 0.9115, 0.7832, 0.4472], ["O", 0.3553, 0.3969, 0.3784], ["O", 0.1832, 0.3456, 0.5495], ["O", 0.4268, 0.1723, 0.4037], ["O", 0.9292, 0.5642, 0.5457], ["P", 0.9091, 0.9085, 0.9428], ["O", 0.5561, 0.3257, 0.4813], ["O", 0.7959, 0.1621, 0.8766], ["O", 0.6009, 0.0882, 0.8586], ["Sn", 0.623, 0.4055, 0.9173], ["P", 0.3609, 0.6612, 0.481], ["O", 0.1379, 0.4203, 0.4236], ["O", 0.7127, 0.0631, 0.7381], ["O", 0.7149, 0.6923, 0.9853], ["P", 0.1327, 0.3166, 0.4482], ["O", 0.6496, 0.1024, 0.9183], ["O", 0.6112, 0.2776, 0.8847], ["O", 0.1001, 0.2124, 0.5912], ["O", 0.262, 0.4767, 0.9425], ["P", 0.9551, 0.5193, 0.5826], ["O", 0.292, 0.576, 0.4612], ["O", 0.68, 0.731, 0.8626], ["Sn", 0.6257, 0.9594, 0.4616], ["O", 0.2695, 0.9957, 0.5127], ["P", 0.1769, 0.7994, 0.4575], ["O", 0.2882, 0.0326, 0.9512], ["P", 0.7275, 0.6358, 0.8853], ["Sn", 0.2564, 0.4834, 0.5277], ["Sn", 0.3034, 0.4851, 0.4183], ["O", 0.3531, 0.6326, 0.5174], ["O", 0.3093, 0.7663, 0.8514], ["O", 0.6401, 0.5292, 0.9554], ["O", 0.5439, 0.1883, 0.7345], ["O", 0.1143, 0.8827, 0.4807], ["Sn", 0.5234, 0.7212, 0.4167], ["O", 0.004, 0.2734, 0.4459], ["O", 0.4755, 0.6943, 0.4668], ["P", 0.6923, 0.9483, 0.7165], ["O", 0.8571, 0.135, 0.4229], ["P", 0.2391, 0.9969, 0.7208], ["O", 0.988, 0.8673, 0.7185], ["O", 0.169, 0.4052, 0.61], ["O", 0.3751, 0.2301, 0.6752], ["P", 0.6489, 0.6598, 0.9542], ["O", 0.0358, 0.983, 0.4173], ["O", 0.9543, 0.415, 0.4999], ["O", 0.1018, 0.6909, 0.4577], ["P", 0.1088, 0.0582, 0.6611], ["O", 0.4943, 0.9815, 0.9356], ["O", 0.2558, 0.6761, 0.9081], ["O", 0.1503, 0.0832, 0.8636], ["O", 0.9252, 0.8273, 0.8504], ["O", 0.8709, 0.3329, 0.3998], ["P", 0.1884, 0.0505, 0.83], ["O", 0.1228, 0.646, 0.8587], ["O", 0.3477, 0.8412, 0.9295], ["O", 0.3342, 0.9992, 0.444], ["P", 0.3473, 0.3796, 0.9388], ["P", 0.6142, 0.1202, 0.7591], ["O", 0.1982, 0.6001, 0.3924], ["O", 0.9825, 0.0135, 0.6719], ["Sn", 0.0602, 0.9585, 0.7604], ["O", 0.5474, 0.0223, 0.776], ["O", 0.3984, 0.9067, 0.9878], ["O", 0.1918, 0.9795, 0.6839], ["O", 0.4426, 0.5769, 0.4082], ["P", 0.4326, 0.334, 0.4823], ["O", 0.3836, 0.3732, 0.9785], ["O", 0.8351, 0.3647, 0.9893], ["O", 0.4279, 0.3182, 0.6171], ["O", 0.2076, 0.0671, 0.3791], ["Sn", 0.0596, 0.1585, 0.9211], ["P", 0.5651, 0.0908, 0.9474], ["O", 0.2064, 0.2278, 0.429], ["Sn", 0.993, 0.7149, 0.8863], ["O", 0.6656, 0.2949, 0.9591]]}, "structure_after_r2scan": {"lattice_angstrom": [[11.81, 0.0, 0.0], [0.0, 11.81, 0.0], [0.0, 0.0, 40.049]], "sites_fractional": [["In", 0.026, 0.0388, 0.3692], ["In", 0.2715, 0.2348, 0.3731], ["In", 0.0283, 0.5122, 0.3783], ["In", 0.2637, 0.7421, 0.3647], ["In", 0.4799, 0.9704, 0.3634], ["In", 0.737, 0.2542, 0.3724], ["In", 0.4988, 0.5001, 0.3652], ["In", 0.7564, 0.7577, 0.3663], ["P", 0.1298, 0.3681, 0.3357], ["P", 0.376, 0.1176, 0.3291], ["P", 0.1258, 0.8763, 0.3348], ["P", 0.3817, 0.623, 0.3255], ["P", 0.6297, 0.3782, 0.3317], ["P", 0.8698, 0.1305, 0.3328], ["P", 0.6293, 0.8734, 0.3286], ["P", 0.8899, 0.6227, 0.3367], ["In", 0.0007, 0.2553, 0.2971], ["In", 0.2457, 0.9959, 0.2945], ["In", 0.0023, 0.7507, 0.2966], ["In", 0.2433, 0.4925, 0.2961], ["In", 0.5015, 0.2494, 0.2948], ["In", 0.7536, 0.0044, 0.2948], ["In", 0.5041, 0.7525, 0.2926], ["In", 0.7597, 0.5068, 0.2964], ["P", 0.125, 0.125, 0.258], ["P", 0.375, 0.375, 0.258], ["P", 0.125, 0.625, 0.258], ["P", 0.375, 0.875, 0.258], ["P", 0.625, 0.125, 0.258], ["P", 0.875, 0.375, 0.258], ["P", 0.625, 0.625, 0.258], ["P", 0.875, 0.875, 0.258], ["In", 0.0, 0.0, 0.2212], ["In", 0.25, 0.25, 0.2212], ["In", 0.0, 0.5, 0.2212], ["In", 0.25, 0.75, 0.2212], ["In", 0.5, 0.0, 0.2212], ["In", 0.75, 0.25, 0.2212], ["In", 0.5, 0.5, 0.2212], ["In", 0.75, 0.75, 0.2212], ["P", 0.125, 0.375, 0.1843], ["P", 0.375, 0.125, 0.1843], ["P", 0.125, 0.875, 0.1843], ["P", 0.375, 0.625, 0.1843], ["P", 0.625, 0.375, 0.1843], ["P", 0.875, 0.125, 0.1843], ["P", 0.625, 0.875, 0.1843], ["P", 0.875, 0.625, 0.1843], ["In", 0.0, 0.25, 0.1474], ["In", 0.25, 0.0, 0.1474], ["In", 0.0, 0.75, 0.1474], ["In", 0.25, 0.5, 0.1474], ["In", 0.5, 0.25, 0.1474], ["In", 0.75, 0.0, 0.1474], ["In", 0.5, 0.75, 0.1474], ["In", 0.75, 0.5, 0.1474], ["P", 0.125, 0.125, 0.1106], ["P", 0.375, 0.375, 0.1106], ["P", 0.125, 0.625, 0.1106], ["P", 0.375, 0.875, 0.1106], ["P", 0.625, 0.125, 0.1106], ["P", 0.875, 0.375, 0.1106], ["P", 0.625, 0.625, 0.1106], ["P", 0.875, 0.875, 0.1106], ["In", 0.9941, 0.0033, 0.0728], ["In", 0.2442, 0.2577, 0.0729], ["In", 0.0057, 0.4973, 0.0732], ["In", 0.2515, 0.7489, 0.0737], ["In", 0.5005, 0.0015, 0.0732], ["In", 0.7453, 0.2529, 0.0722], ["In", 0.4916, 0.5057, 0.0739], ["In", 0.7482, 0.7529, 0.0749], ["P", 0.1225, 0.3762, 0.0322], ["P", 0.3764, 0.135, 0.0363], ["P", 0.1293, 0.8809, 0.0367], ["P", 0.3608, 0.6168, 0.0338], ["P", 0.618, 0.387, 0.0371], ["P", 0.8746, 0.1314, 0.0335], ["P", 0.6318, 0.8795, 0.036], ["P", 0.8964, 0.6481, 0.0413], ["In", 0.9806, 0.2709, 0.9919], ["In", 0.2212, 0.0384, 0.0036], ["In", 0.0283, 0.7474, 0.9958], ["In", 0.2352, 0.4993, 0.9877], ["In", 0.4926, 0.2641, 0.9975], ["In", 0.763, 0.9976, 0.9961], ["In", 0.4838, 0.7636, 0.0061], ["In", 0.769, 0.5238, 0.0089], ["O", 0.7467, 0.752, 0.8126], ["O", 0.2061, 0.6062, 0.6309], ["O", 0.2776, 0.7911, 0.4858], ["O", 0.0307, 0.2249, 0.3872], ["P", 0.9472, 0.5237, 0.5135], ["P", 0.8412, 0.8441, 0.8191], ["O", 0.4157, 0.3573, 0.9138], ["O", 0.2979, 0.0666, 0.6165], ["P", 0.6169, 0.1493, 0.877], ["O", 0.6215, 0.8508, 0.4326], ["O", 0.6283, 0.6608, 0.3877], ["O", 0.9389, 0.8214, 0.7942], ["O", 0.0056, 0.5832, 0.9188], ["O", 0.0696, 0.5792, 0.9792], ["O", 0.5651, 0.9428, 0.6973], ["O", 0.0384, 0.5872, 0.5911], ["O", 0.1042, 0.8258, 0.8777], ["O", 0.5883, 0.0724, 0.3926], ["O", 0.646, 0.1721, 0.7871], ["O", 0.3412, 0.2306, 0.4873], ["O", 0.8423, 0.209, 0.9515], ["O", 0.1429, 0.3713, 0.4846], ["Sn", 0.4023, 0.0808, 0.4886], ["P", 0.3516, 0.9176, 0.9462], ["P", 0.0774, 0.3377, 0.5825], ["O", 0.6227, 0.5152, 0.8819], ["Sn", 0.6373, 0.0287, 0.8213], ["O", 0.1004, 0.1349, 0.6576], ["P", 0.9599, 0.6866, 0.4589], ["O", 0.2342, 0.5421, 0.5699], ["O", 0.4841, 0.0889, 0.6452], ["P", 0.6189, 0.7502, 0.8282], ["O", 0.6006, 0.0312, 0.9735], ["O", 0.818, 0.6103, 0.8785], ["O", 0.8661, 0.5735, 0.9653], ["O", 0.0021, 0.0015, 0.9245], ["Sn", 0.1425, 0.0818, 0.6019], ["O", 0.5427, 0.1189, 0.4511], ["O", 0.0722, 0.5513, 0.5198], ["O", 0.9473, 0.8971, 0.979], ["O", 0.1788, 0.8564, 0.7476], ["O", 0.8537, 0.8964, 0.3859], ["O", 0.9086, 0.022, 0.7431], ["P", 0.2351, 0.7154, 0.934], ["O", 0.7984, 0.9762, 0.945], ["Sn", 0.8716, 0.9439, 0.4312], ["O", 0.369, 0.3967, 0.5206], ["O", 0.5496, 0.6663, 0.812], ["O", 0.9741, 0.6177, 0.4286], ["O", 0.0657, 0.0068, 0.8177], ["O", 0.5845, 0.8733, 0.8334], ["O", 0.1052, 0.1491, 0.9732], ["O", 0.9055, 0.8101, 0.9234], ["P", 0.1636, 0.0218, 0.5188], ["O", 0.2982, 0.6395, 0.9574], ["O", 0.1349, 0.776, 0.949], ["P", 0.765, 0.3092, 0.9559], ["O", 0.1061, 0.0372, 0.5533], ["O", 0.7923, 0.9611, 0.8106], ["O", 0.1243, 0.0934, 0.4897], ["O", 0.0756, 0.9536, 0.6295], ["P", 0.5325, 0.1686, 0.4137], ["O", 0.4498, 0.1584, 0.9527], ["O", 0.686, 0.6598, 0.9247], ["O", 0.3346, 0.9765, 0.7214], ["O", 0.834, 0.5409, 0.6088], ["O", 0.7814, 0.0105, 0.4662], ["O", 0.1395, 0.0544, 0.7439], ["Sn", 0.4481, 0.0672, 0.6944], ["P", 0.3725, 0.1596, 0.6369], ["O", 0.7772, 0.9255, 0.6997], ["O", 0.3595, 0.4172, 0.4578], ["P", 0.9005, 0.9414, 0.7129], ["O", 0.9584, 0.3952, 0.5776], ["O", 0.5138, 0.7339, 0.9541], ["O", 0.6603, 0.8268, 0.7448], ["O", 0.9963, 0.402, 0.9534], ["P", 0.9798, 0.53, 0.9528], ["P", 0.1716, 0.7228, 0.8632], ["O", 0.6041, 0.2739, 0.4082], ["O", 0.5253, 0.981, 0.5036], ["O", 0.4046, 0.8293, 0.3899], ["Sn", 0.1763, 0.0602, 0.4369], ["O", 0.2752, 0.0164, 0.8369], ["O", 0.149, 0.8769, 0.4417], ["P", 0.9383, 0.2705, 0.4094], ["P", 0.1656, 0.546, 0.6019], ["O", 0.2502, 0.2311, 0.92], ["O", 0.7566, 0.3954, 0.927], ["O", 0.9022, 0.6241, 0.4892], ["O", 0.8973, 0.7982, 0.4565], ["O", 0.3504, 0.3961, 0.3812], ["O", 0.1453, 0.3314, 0.551], ["O", 0.408, 0.1813, 0.4077], ["O", 0.8874, 0.5663, 0.5478], ["P", 0.9148, 0.9224, 0.942], ["O", 0.5345, 0.3263, 0.486], ["O", 0.728, 0.1101, 0.8611], ["O", 0.524, 0.0982, 0.8548], ["Sn", 0.5837, 0.3925, 0.9162], ["P", 0.3355, 0.6691, 0.4778], ["O", 0.1338, 0.4267, 0.424], ["O", 0.6807, 0.0436, 0.7394], ["O", 0.6584, 0.6441, 0.9875], ["P", 0.1191, 0.3306, 0.4502], ["O", 0.6118, 0.0949, 0.9135], ["O", 0.6094, 0.2762, 0.881], ["O", 0.0514, 0.221, 0.5966], ["O", 0.2245, 0.4359, 0.9362], ["P", 0.9215, 0.5268, 0.5841], ["O", 0.2607, 0.6242, 0.4501], ["O", 0.6424, 0.7211, 0.8678], ["Sn", 0.6225, 0.9741, 0.4648], ["O", 0.2909, 0.02, 0.5243], ["P", 0.1562, 0.8243, 0.4755], ["O", 0.2534, 0.0041, 0.945], ["P", 0.6944, 0.62, 0.8869], ["Sn", 0.2202, 0.4667, 0.5241], ["Sn", 0.2909, 0.4989, 0.4165], ["O", 0.3201, 0.6066, 0.51], ["O", 0.2621, 0.7403, 0.8392], ["O", 0.5478, 0.5197, 0.949], ["O", 0.5073, 0.1588, 0.7341], ["O", 0.1178, 0.8964, 0.5065], ["Sn", 0.5125, 0.73, 0.4174], ["O", 0.9899, 0.295, 0.446], ["O", 0.4548, 0.701, 0.4668], ["P", 0.6622, 0.9221, 0.7221], ["O", 0.8381, 0.1901, 0.4137], ["P", 0.2087, 0.9618, 0.7264], ["O", 0.9657, 0.8382, 0.7233], ["O", 0.136, 0.4117, 0.61], ["O", 0.3261, 0.1646, 0.6744], ["P", 0.598, 0.6381, 0.9539], ["O", 0.0089, 0.0332, 0.4239], ["O", 0.9097, 0.4128, 0.5029], ["O", 0.0798, 0.718, 0.4763], ["P", 0.0745, 0.0137, 0.6641], ["O", 0.4607, 0.9651, 0.9289], ["O", 0.2217, 0.6637, 0.8987], ["O", 0.113, 0.092, 0.8747], ["O", 0.8793, 0.8307, 0.8549], ["O", 0.8927, 0.3833, 0.3947], ["P", 0.1557, 0.0304, 0.8437], ["O", 0.0713, 0.6404, 0.8547], ["O", 0.3247, 0.8167, 0.9236], ["O", 0.324, 0.0051, 0.4523], ["P", 0.3089, 0.3404, 0.9355], ["P", 0.5832, 0.103, 0.7607], ["O", 0.1874, 0.5992, 0.3862], ["O", 0.9526, 0.9968, 0.6799], ["Sn", 0.0343, 0.9293, 0.7684], ["O", 0.5244, 0.0103, 0.7811], ["O", 0.3683, 0.8944, 0.9829], ["O", 0.1579, 0.9481, 0.6886], ["O", 0.434, 0.5847, 0.4069], ["P", 0.4121, 0.346, 0.4866], ["O", 0.3464, 0.3361, 0.9734], ["O", 0.8031, 0.3596, 0.9899], ["O", 0.3762, 0.2658, 0.6182], ["O", 0.1972, 0.0719, 0.3874], ["Sn", 0.1309, 0.1112, 0.9259], ["P", 0.5335, 0.0688, 0.9441], ["O", 0.1913, 0.2325, 0.4375], ["Sn", 0.9582, 0.7115, 0.8862], ["O", 0.6313, 0.2824, 0.9583]]}, "definitions": "The barrier for holes is the channel's valence edge less the insulator's, and that for electrons is the insulator's conduction edge less the channel's. By our own rule, the glass's valence edge passes over one filled level for every 20 anions, which in oxides usually puts it 0.2 to 0.7 eV under the highest, and with nitrogen can put it further. Its conduction edge passes over up to as many empty levels that are spread over fewer than ten atoms.", "notes_on_the_results": {"why_null": "Most of this design's stacks have no gap, so charge can cross their interfaces and pin the line-up. The mean barriers are left null, as are those of each stack with no gap."}, "run_times": ["r²SCAN and HSE06 on the channel's crystal in our DFT code (8 atoms): 28 s on 16 vCPUs (AMD EPYC).", "melt, quench and vibrations of the glass with PET-MAD, 6 runs (114 atoms): 1,634 to 2,052 s each on 4 vCPUs (AMD EPYC, Intel Xeon).", "r²SCAN relaxation of the glass in our DFT code, 6 runs (114 atoms): 377 to 1,208 s each on 16 vCPUs (AMD EPYC, Intel Xeon).", "levels of the glass in our DFT code, once with HSE06 and twice with dielectric-dependent PBE0, 6 runs (114 atoms): 309 to 858 s each on 16 vCPUs (AMD EPYC, Intel Xeon).", "melt and quench of the insulator on the channel with PET-MAD, 10 runs (254 atoms): 630 to 1,626 s each on 16 vCPUs (AMD EPYC, Intel Xeon).", "r²SCAN relaxation of the stack in our DFT code, 10 runs (254 atoms): 309 to 1,168 s each on 16 vCPUs (AMD EPYC, Intel Xeon)."]}